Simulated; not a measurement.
{"formula": "BaSb2Se4", "space_group": "P2_1/c", "property": "spin–orbit splittings at the band edges", "method": {"name": "r²SCAN with spin–orbit coupling", "program": "dft", "known_error": "In our tests on 11 semiconductors with no atom heavier than tellurium, r²SCAN's split-off energies were typically 5% under the measured ones (in Carrier and Wei, arXiv:cond-mat/0403409), while its gaps are usually too narrow, and its spin splittings have had only one test against measurement (Sakano et al., arXiv:1205.3005)."}, "notes": ["The bands, and so the gap, were made self-consistent with spin–orbit coupling, with no atom moved.", "The crystal has an inversion, which with time reversal keeps every level twofold, so no band's spins are split.", "Coordinates of k are in the reciprocal axes of the conventional cell.", "The remaining notes are on the crystal's structure and ground state.", "The gap in r²SCAN+rVV10 is typically 20 to 30% too narrow, by our tests."], "structure": {"cell": {"a": 8.572, "b": 20.863, "c": 12.495, "beta": 132.21}, "sites": [["Ba", "4e", 0.1572, 0.1913, 0.1053], ["Ba", "4e", 0.3378, 0.7039, 0.8951], ["Sb", "4e", 0.0106, 0.5058, 0.3551], ["Sb", "4e", 0.1611, 0.6224, 0.1422], ["Sb", "4e", 0.3773, 0.1108, 0.882], ["Sb", "4e", 0.3956, 0.0347, 0.5936], ["Se", "4e", 0.0168, 0.0362, 0.6654], ["Se", "4e", 0.1906, 0.6454, 0.3595], ["Se", "4e", 0.2017, 0.2172, 0.8564], ["Se", "4e", 0.2321, 0.1553, 0.5717], ["Se", "4e", 0.2343, 0.5879, 0.6787], ["Se", "4e", 0.3174, 0.7301, 0.1461], ["Se", "4e", 0.3643, 0.0584, 0.0695], ["Se", "4e", 0.3978, 0.0758, 0.3967]], "relaxed_in": "r²SCAN+rVV10", "starting_structure": "a measured one from the Crystallography Open Database"}, "values": {"r²SCAN_gap_without_the_coupling_eV": 1.32, "r²SCAN_gap_with_the_coupling_eV": 1.26, "valence_top_at": "zone-boundary point k = (0, 0.5, 0.5)", "conduction_bottom_at": "near k = (0.45, 0, −0.44)", "valence_spin_splitting_meV": 0, "valence_spin_splitting_coefficient_α_eV_Å": 0, "conduction_spin_splitting_meV": 0, "conduction_spin_splitting_coefficient_α_eV_Å": 0}, "ground_state": {"method": "r²SCAN+rVV10", "program": "dft", "energy_above_hull_meV_per_atom": 0, "magnetic_order": "none"}, "notes_on_the_results": {"notes": ["Without the coupling, neither edge is a threefold level that lies clear of the other bands, so no split-off energy is given."]}, "run_times": {"this_property": ["r²SCAN single point, 2 runs (56 atoms): 21 s (8 k-points) and 43 s (24 k-points) on 16 vCPUs (AMD EPYC).", "r²SCAN single point with band energies, 6 runs (56 atoms, 8 k-points): from 32 s (bands at 11 k-points) to 1.9 min (bands at 53 k-points) on 16 vCPUs (AMD EPYC), summing to 7.0 min.", "r²SCAN+SOC single point with band energies (56 atoms, 8 k-points, with a search for the band edges over many further k-points): 2.9 min on 16 vCPUs (AMD EPYC).", "Together these used 2.9 vCPU-hours."]}}